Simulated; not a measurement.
{"formula": "MgAgSb", "space_group": "I-4c2", "property": "point defect", "of": {"defect": "Ag vacancy", "site": ["Ag", "4a", 0, 0, 0.25]}, "method": {"name": "HSE06 supercell at one k-point, with the atoms held where r²SCAN left them after a search in PBEsol, and corrected for its size", "program": "VASP 6.6.1, with our DFT code for the band gap and the permittivities, and pydefect 0.10.1 for the correction"}, "notes": ["A shallow level's depth isn't the hybrid's own, since the model takes its mass and permittivity from the study in r²SCAN."], "caution": "Some of these results are doubtful; see the notes after them.", "structure": {"cell": {"a": 9.221, "c": 12.653}, "sites": [["Mg", "16i", 0.0276, 0.2809, 0.1133], ["Ag", "4a", 0, 0, 0.25], ["Ag", "4b", 0, 0, 0], ["Ag", "8e", 0.2801, 0.2801, 0.25], ["Sb", "16i", 0.0267, 0.2661, 0.3832]], "relaxed_in": "r²SCAN", "starting_structure": "a measured one from the Crystallography Open Database"}, "values": {"host_band_gap_eV": 0.3, "stable_charges": [0, -1], "transition_levels": [{"charges": "0/-1", "above_valence_band_eV": 0.0, "below_conduction_band_eV": 0.3, "kind": "shallow acceptor"}]}, "ground_state": {"method": "r²SCAN", "program": "our DFT code", "energy_above_hull_meV_per_atom": 23, "magnetic_order": "none"}, "notes_on_the_results": {"notes": ["Charges from +1 to −1 were calculated, in a supercell of 96 atoms whose images lie 13.0 Å apart. There, at one mean-value k-point, away from Γ, VASP relaxed 13 defect structures with PBEsol, and then, with r²SCAN, the best at each charge that the defect held. A relaxation stops, often at its first step in the second functional, once it is predicted to gain under 4 meV more in the first or 8 meV in the second, and that gain is counted. One that runs out of steps may have up to 50 meV left. The size correction (after Kumagai and Oba) uses a static permittivity of 31 to 32 by axis. Of three sites it is on the one that is lowest at a charge of −1, by 0.15 and 0.17 eV in PBEsol. Its other charges were started only there, and on another site its levels may differ.", "VASP then ran HSE06 on two of the defect's structures and on the perfect cell, with the atoms held. Those are the states that were stable in r²SCAN or might become so, and the hybrid hasn't tested any other charge. The valence-band top is the perfect cell's highest level, moved by r²SCAN's step from its k-point to the true top, and the gap of 0.3 eV is HSE06's by our DFT code. These values leave out spin–orbit coupling, which hardly changes the ground state's gap.", "As the Fermi level rises through the gap, the defect's charge goes from 0 to −1. (0/−1) is shallow: no deeper state of its hole was found, and a hydrogen-like model with a calculated band mass of 0.26 free-electron masses binds it by under 0.01 eV. No positive state was found to be stable in the gap.", "Counting from the valence-band top, the study from r²SCAN's energies, in the same gap, has (0/−1) shallow, under 0.01 eV from the valence-band top by a hydrogen-like model.", "At a charge of −1, its 4 nearest Ag (at first 2.87 to 3.16 Å away) move about 0.05 Å outwards, its 4 nearest Sb (at first 2.99 Å away) move about 0.1 Å inwards, and its 4 nearest Mg (at first 3.12 Å away) move about 0.15 Å inwards.", "In HSE06 some of the charge is in a band at a charge of 0, so that state is left out.", "These further numbers aren't settled. A state at a charge of 0 isn't counted, since some of the charge is in a band. If it is counted, then by HSE06's own states, at 0 and −1, (0/−1) lies 0.04 eV inside the valence band. The energy of so spread a hole depends on the cell. At its one k-point, the perfect crystal's highest filled level lies 0.19 eV below the valence-band top, and the hole gains up to 0.06 eV by exchange with itself.", "Another form of this crystal is 3 meV per atom lower, so this one may be unstable to a distortion that this supercell can't hold.", "The remaining notes are on the crystal's structure and ground state.", "In r²SCAN, a gap as narrow as this crystal's is often half the real one, or less."], "on_the_method": {"known_error": "This sort of defect wasn't checked systematically, but donors' levels deeper than 0.1 eV were 0.3 eV from measured ones on average, and anion vacancies' 0.5 eV."}}, "run_times": {"this_property": ["Our DFT code, r²SCAN single point (24 atoms, 16 k-points): 24 s on 4 vCPUs (Intel Xeon).", "Our DFT code, HSE06 single point with band energies, 3 runs (24 atoms, 3×3×3 k-mesh): from 3.2 min (bands at 4 k-points) to 5.4 min (bands at 10 k-points) on 32 vCPUs (Intel Xeon), summing to 14 min.", "Our DFT code, r²SCAN single point with band energies (24 atoms, 75 k-points, bands at 4 k-points): 71 s on 4 vCPUs (Intel Xeon).", "Our DFT code, r²SCAN DFPT Γ-point phonons, permittivity and Born charges with their ground state (24 atoms, 75 k-points, 8×8×8 k-mesh for the density and further k-points of its own for the field's response): 21 min on 16 vCPUs (Intel Xeon).", "pydefect, finite-size charge corrections, 13 runs: 2 s each on 4 vCPUs (AMD EPYC), summing to 26 s.", "Its runs, timed or not, include those on the perfect crystal, and the semilocal search for the defect's structures."]}}